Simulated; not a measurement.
{"formula": "InSbSe3", "space_group": "Pnma", "property": "surface energy and band edges", "of": {"face": "(1 0 2)", "termination": "Se, with InSbSe at 0.70 Å beneath it as cut"}, "method": {"name": "r²SCAN+rVV10 on a slab, with HSE06 for the band edges that are marked so", "program": "dft", "known_error": "In our tests on ten faces, ionisation energies were on average 0.4 eV off in HSE06 and 0.8 in r²SCAN, and up to 1.1 and 1.7 too low (MgO), and seven faces' affinities 0.3 and 0.4 eV off on average, and up to 0.9 and 1.2; the surface energy is untested."}, "notes": ["The band edges are the crystal's own, and leave out the face's states in the gap.", "Layers, chains or molecules can stay where the learned potential left them, with forces under the limit, so the outer atoms' moves are unsure.", "The slab is bare and stoichiometric. A learned potential (PET-OMat) chose its cut and starting positions, from which r²SCAN+rVV10 relaxed it, with its middle held. A reconstruction may have been missed.", "The values leave out spin–orbit coupling.", "The remaining notes are on the crystal's structure and ground state.", "The gap in r²SCAN+rVV10 is typically 20 to 30% too narrow, by our tests."], "values": {"surface_energy_J_per_m2": 0.32, "ionisation_energy_eV": 5.91, "electron_affinity_eV": 4.64, "ionisation_energy_hse06_eV": 6.1, "electron_affinity_hse06_eV": 4.47, "gap_at_face_eV": 0.89, "filled_surface_states_above_valence_top_eV": 0.11, "empty_surface_states_below_conduction_bottom_eV": 0.27, "tensile_surface_stress_averaged_over_directions_N_per_m": 0.3, "outer_atoms_move_out_from_slab_middle_A": {"Se": -0.1}}, "structure": {"cell": {"a": 9.744, "b": 4, "c": 13.904}, "sites": [["In", "4c", 0.1481, 0.25, 0.0454], ["Sb", "4c", 0.0288, 0.25, 0.6429], ["Se", "4c", 0.0048, 0.25, 0.8811], ["Se", "4c", 0.161, 0.25, 0.4771], ["Se", "4c", 0.3065, 0.25, 0.2069]], "relaxed_in": "r²SCAN+rVV10", "starting_structure": "a calculated one from the Materials Project", "slab": {"atoms": 60, "thickness_A": 17.0, "surface_cell": {"a": 4.0, "b": 23.94, "gamma": 90.0}}}, "ground_state": {"method": "r²SCAN+rVV10", "program": "dft", "energy_above_hull_meV_per_atom": 0, "magnetic_order": "none"}, "notes_on_the_results": {"notes": ["The cut breaks 2.1 In–Se (2.68 Å) bonds per nm², besides 6.3 Sb–Se (3.19 to 3.32 Å) contacts, for the two new faces together."]}, "run_times": {"this_property": ["The learned potential PET-OMat, first guess at the structure, which DFT may not use (20 atoms): 14 s on 4 vCPUs (AMD EPYC).", "The learned potential PET-OMat, screening and relaxations of candidate slabs, 3 runs (at most 128 atoms): from 1.8 min (1 face) to 5.9 min (13 faces) on 16 vCPUs (AMD EPYC), summing to 9.9 min.", "r²SCAN+rVV10 relaxation in a fixed cell (20 atoms, 8 k-points, cell with vacuum, 9 steps): 2.3 min on 4 vCPUs (Intel Xeon Platinum 8124M).", "r²SCAN+rVV10 relaxation in a fixed cell, 7 runs (cell with vacuum): from 46 s (40 atoms, 8 k-points, 6 steps) to 4.1 min (100 atoms, 6 k-points, 8 steps) on 16 vCPUs, summing to 13 min.", "r²SCAN+rVV10 single point, 4 runs (20 atoms): from 13 s (6 k-points, cell with vacuum) to 19 s (30 k-points) on 4 vCPUs, summing to 62 s.", "r²SCAN+rVV10 single point, 12 runs: from 16 s (20 atoms, 63 k-points) to 2.8 min (100 atoms, 7 k-points, cell with vacuum) on 16 vCPUs (Intel Xeon), summing to 11 min.", "r²SCAN+rVV10 single point with band energies, 4 runs (cell with vacuum): from 75 s (60 atoms, 14 k-points, bands at 15 k-points) to 5.3 min (100 atoms, 7 k-points, bands at 15 k-points) on 16 vCPUs, summing to 11 min.", "r²SCAN+rVV10 single point with band energies, 2 runs (20 atoms, bands at 1 k-point): 23 s (20 k-points) and 33 s (32 k-points) on 4 vCPUs (Intel Xeon).", "HSE06 single point with band energies (20 atoms, 32 k-points, bands at 6 k-points): 43 s on 32 vCPUs (AMD EPYC).", "HSE06 single point, 4 runs (cell with vacuum): from 34 s (20 atoms, 6 k-points) to 11 min (60 atoms, 4 k-points) on 16 vCPUs, summing to 22 min.", "Together these used 19 vCPU-hours.", "These runs were for 4 cuts of its faces together."]}}